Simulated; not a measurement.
{"formula": "Ba5SbP2", "space_group": "I4/mcm", "property": "relaxed structure and formation energy", "method": {"name": "r²SCAN+rVV10", "program": "dft", "known_error": "On compounds with a large volume per atom in our tests, it missed measured formation enthalpies by 0.06 eV per atom and volumes by 1.7% on average. Its competing phases and elements may have used one too. Put on one zero, their energies agreed within 0.13 meV per atom in nine of ten, but about one magnetic run in fifty ended in another state."}, "notes": ["A learned potential took the relaxation's first steps, and DFT finished it. No distortion of lower symmetry was looked for, except any that an order of spins or orbitals brings, so the crystal may be unstable against one.", "The values with spin–orbit coupling rest on a further run, with no atom moved and the spins started along c. All the others leave it out.", "The hull is built from a list of measured and predicted phases of these elements, in the same method. Most of those were relaxed by a learned potential and then loosely by DFT, which in a few left the potential's cell as it was.", "A label such as Ba1 counts that element's sites, in the structure's order.", "The formation energy is relative to bcc Ba, rhombohedral Sb and black P (measured enthalpies usually start from red P or else from white P, which lies higher).", "Our list of phases has no other structure of this formula, so none was compared."], "caution": "Some of these results are doubtful; see the notes after them.", "structure": {"cell": {"a": 8.871, "c": 15.254}, "sites": [["Ba", "4c", 0, 0, 0], ["Ba", "16l", 0.1521, 0.6521, 0.1328], ["Sb", "4a", 0, 0, 0.25], ["P", "8h", 0.3437, 0.8437, 0]], "relaxed_in": "r²SCAN+rVV10", "before_relaxation": {"source": "a guess, made by putting other elements into another crystal's structure, and relaxing or resizing it with learned potentials", "space_group": "I4/mcm", "cell": {"a": 8.831, "c": 15.371}, "sites": [["Ba", "4c", 0, 0, 0], ["Ba", "16l", 0.1541, 0.6541, 0.1321], ["Sb", "4a", 0, 0, 0.25], ["P", "8h", 0.3426, 0.8426, 0]]}}, "values": {"formation_energy_eV_per_atom": -1.235, "energy_above_hull_meV_per_atom": 0, "cohesive_energy_eV_per_atom": 3.86, "band_gap_eV": 0.0, "states_at_fermi_level_per_eV_per_atom": 0.09, "unenhanced_sommerfeld_coefficient_mJ_per_K2_per_mol_of_atoms": 0.21, "density_g_per_cm3": 4.82, "volume_Å3_per_atom": 37.51, "magnetic_order": "ferromagnetic", "kind_of_order_is_decided_in_this_method": false, "net_moment_μB_per_formula_unit": 0.99, "formation_energy_with_spin_orbit_eV_per_atom": -1.236, "band_gap_with_spin_orbit_eV": 0.0, "states_at_fermi_level_with_spin_orbit_per_eV_per_atom": 0.09, "dimensions_of_bonding": 3, "is_polar": false, "nearest_neighbours_Å": {"Ba–P": 3.14, "Ba–Sb": 3.81}, "neighbours": {"Ba1": "4 P at 3.35 Å and 2 Sb at 3.81 Å", "Ba2": "3 P (1 at 3.14 and 2 at 3.40 Å), 2 Sb at 3.81 Å and 1 Ba at 3.82 Å", "Sb": "10 Ba at 3.81 Å", "P": "8 Ba (2 at 3.14, 2 at 3.35 and 4 at 3.40 Å)"}, "lowest_mixture_of_other_formulas": [{"formula": "Ba5P3", "space_group": "P6_3/mcm", "share_of_atoms": 0.5, "formation_energy_eV_per_atom": -1.191, "structure_is_by_analogy": true}, {"formula": "Ba5Sb2P", "space_group": "Pnma", "share_of_atoms": 0.5, "formation_energy_eV_per_atom": -1.256, "structure_is_by_analogy": true}], "energy_above_that_mixture_meV_per_atom": -11}, "notes_on_the_results": {"notes": ["The states at the Fermi level are averaged over about 0.1 eV. Its bands overlap so little that this average may be what gives it most of them, so they and the Sommerfeld coefficient are only rough.", "Through its 4 P, Ba1 shares edges with 8 Ba, and corners with 12 Ba (Ba–P–Ba 137 to 139°). Through its 3 P, Ba2 shares a face with 1 Ba, edges with 4 Ba, and corners with 10 Ba (Ba–P–Ba 93 to 145°). That count leaves out Sb.", "The relaxed crystal is itself among the listed phases, one built by analogy with a form of Ba₅Si₂Sb.", "The magnetic order is undecided, since a rougher run with opposed spins, which are slight within the atomic spheres, ended near or below parallel spins and wasn't followed up. DFT often gives a metal weak moments that the real one lacks, so this one's may not be real.", "It has no gap, as the valence and conduction bands overlap, by at least 0.09 eV.", "With spin–orbit coupling it has no gap, as the valence and conduction bands, of both spins together, overlap by at least 0.08 eV. Without it there is none, as they overlap by at least 0.09 eV. The two overlaps come from different k-points, so a change in them needn't all be the coupling's.", "Its bands, in r²SCAN+rVV10, touch or overlap only slightly, and that functional can close a real gap."]}, "run_times": {"relaxation_and_ground_state": ["The learned potential PET-MAD, first guess at the structure, which DFT may not use (16 atoms): 16 s on 4 vCPUs (AMD EPYC).", "r²SCAN+rVV10 single point, 2 runs (16 atoms): 15 s (75 k-points, light settings) and 21 s (16 k-points, spin-polarised) on 4 vCPUs (AMD EPYC).", "r²SCAN+rVV10 single point, 7 runs (16 atoms, 75 k-points, spin-polarised, light settings): 11 to 24 s each on 16 vCPUs (AMD EPYC), summing to 1.9 min.", "r²SCAN+rVV10 relaxation, 4 runs (16 atoms): from 15 s (144 k-points, 2 steps) to 31 s (75 k-points, spin-polarised, 6 steps) on 16 vCPUs, summing to 85 s.", "r²SCAN+rVV10 single point with band energies, 4 runs (16 atoms, 144 k-points, spin-polarised): from 21 s (bands at 12 k-points) to 36 s (bands at 61 k-points) on 16 vCPUs (AMD EPYC), summing to 1.7 min.", "r²SCAN+rVV10 single point with density of states (16 atoms, 32 k-points, 256-point k-mesh for the density of states, spin-polarised): 21 s on 16 vCPUs (AMD EPYC).", "r²SCAN+rVV10+SOC single point with density of states (16 atoms, 32 k-points, 256-point k-mesh for the density of states): 4.8 min on 16 vCPUs (AMD EPYC).", "r²SCAN+rVV10+SOC single point with band energies (16 atoms, 32 k-points, bands at 15 k-points): 2.8 min on 16 vCPUs (AMD EPYC).", "Together these used 3.5 vCPU-hours."]}}